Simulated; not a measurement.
{"formula": "Na3ZrF8", "space_group": "Cmcm", "property": "relaxed structure and formation energy", "method": {"name": "r²SCAN", "program": "dft", "known_error": "On oxides and halides in our tests, it missed measured formation enthalpies by 0.07 eV per atom and volumes by 1% on average. Its competing phases and elements may have used any of our builds. Put on one zero, their energies agreed within 0.13 meV per atom in nine of ten, but about one magnetic run in fifty ended in another state."}, "notes": ["A learned potential took the relaxation's first steps, and DFT finished it. No distortion of lower symmetry was looked for, except any that an order of spins or orbitals brings, so the crystal may be unstable against one.", "The hull is built from a list of measured and predicted phases of these elements, in the same method. Most of those were relaxed by a learned potential and then loosely by DFT, which in a few left the potential's cell as it was.", "In our tests the cohesive energies of 22 transition metals missed by 0.4 eV per atom on average, and a compound carries its elements' errors in proportion.", "A label such as Na1 counts that element's sites, in the structure's order.", "The formation energy is relative to bcc Na, ω-Zr (lower in r²SCAN than its usual form) and F₂ molecules.", "Where the moments lie on non-metals, the gap in r²SCAN can be far narrower than a hybrid functional's.", "r²SCAN can choose the wrong magnetic order, or give one to a crystal that really has none."], "structure": {"cell": {"a": 7.337, "b": 14.229, "c": 7.096}, "sites": [["Na", "4c", 0, 0.079, 0.25], ["Na", "8g", 0.2316, 0.3908, 0.25], ["Zr", "4c", 0, 0.6431, 0.25], ["F", "8f", 0, 0.0628, 0.5611], ["F", "8f", 0, 0.3669, 0.0349], ["F", "8g", 0.195, 0.741, 0.25], ["F", "8g", 0.2003, 0.5454, 0.25]], "relaxed_in": "r²SCAN", "before_relaxation": {"source": "a guess, made by putting other elements into another crystal's structure, and relaxing or resizing it with learned potentials", "space_group": "Cmcm", "cell": {"a": 7.422, "b": 14.22, "c": 7.019}, "sites": [["Na", "4c", 0, 0.0843, 0.25], ["Na", "8g", 0.2342, 0.3915, 0.25], ["Zr", "4c", 0, 0.6436, 0.25], ["F", "8f", 0, 0.0561, 0.5915], ["F", "8f", 0, 0.3682, 0.0371], ["F", "8g", 0.1977, 0.7388, 0.25], ["F", "8g", 0.1999, 0.548, 0.25]]}}, "values": {"formation_energy_eV_per_atom": -3.184, "energy_above_hull_meV_per_atom": 56, "cohesive_energy_eV_per_atom": 4.51, "band_gap_eV": 2.42, "gap_is_direct": false, "least_direct_gap_eV": 2.43, "density_g_per_cm3": 2.8, "volume_Å3_per_atom": 15.43, "magnetic_order": "antiferromagnetic", "kind_of_order_is_decided_in_this_method": true, "net_moment_μB_per_formula_unit": 0.0, "dimensions_of_bonding": 3, "is_polar": false, "nearest_neighbours_Å": {"F–F": 1.99, "Zr–F": 2.0, "Na–F": 2.2}, "neighbours": {"Na1": "6 F (2 at 2.22, 2 at 2.25 and 2 at 2.42 Å)", "Na2": "6 F at 2.20 to 2.47 Å [NaF₆ octahedron, uneven bonds, angles 66 to 106°]", "Zr": "6 F (2 at 2.00, 2 at 2.02 and 2 at 2.03 Å) [ZrF₆ octahedron]", "F1": "1 F at 1.99 Å and 4 Na (1 at 2.22, 1 at 2.42 and 2 at 2.47 Å)", "F2 and F4": "1 Zr at 2.02 to 2.03 Å and 2 Na at 2.21 to 2.31 Å", "F3": "1 Zr at 2.00 Å and 1 Na at 2.20 Å"}, "shortest_distances_of_other_pairs_Å": {"Na–Na": 3.32, "Na–Zr": 3.78}, "lowest_mixture_of_other_formulas": [{"formula": "Na5Zr2F13", "space_group": "C2/m", "share_of_atoms": 0.833, "formation_energy_eV_per_atom": -3.587, "structure_is_from": "the Materials Project"}, {"formula": "F2", "space_group": "C2/c", "share_of_atoms": 0.083, "formation_energy_eV_per_atom": -0.048, "structure_is_from": "the Materials Project"}, {"formula": "NaF", "space_group": "Fm-3m", "share_of_atoms": 0.083, "formation_energy_eV_per_atom": -2.951, "structure_is_from": "the Materials Project"}], "energy_above_that_mixture_meV_per_atom": 56}, "notes_on_the_results": {"notes": ["The lowest orders that were compared lie within 1 meV per magnetic atom of each other, so in this method the crystal would order only below about 10 K, if at all, unless other pairs of spins couple more strongly.", "Through its 6 F, Na1 shares faces with 2 Na, edges with 2 Na, and corners with 4 Na (Na–F–Na 121°) and 2 Zr. Through its 6 F, Na2 shares a face with 1 Na, edges with 2 Na, and corners with 2 Na (Na–F–Na 121°) and 4 Zr. Through its 6 F, Zr shares corners with 10 Na.", "Another structure of this formula, one from the Materials Project in space group I4/mmm, lies 18 meV per atom above the crystal.", "The band gap is indirect, from Γ to the zone-boundary point k = (0, 1, 0.5). The least direct gap lies at the zone-boundary point k = (0, 1, 0). Here k is in the reciprocal axes of the conventional cell."]}, "run_times": {"relaxation_and_ground_state": ["The learned potential PET-MAD, first guess at the structure, which DFT may not use (24 atoms): 18 s on 4 vCPUs (AMD EPYC).", "r²SCAN single point, 11 runs: from 7 s (24 atoms, 16 k-points, light settings) to 37 s (24 atoms, 32 k-points, spin-polarised, light settings) on 4 vCPUs (Intel Xeon), summing to 4.2 min.", "r²SCAN single point, 7 runs (spin-polarised): from 17 s to 29 s (both of those: 48 atoms, 18 k-points, light settings) on 16 vCPUs (Intel Xeon), summing to 2.6 min.", "r²SCAN relaxation (24 atoms, 48 k-points, spin-polarised, 7 steps): 27 s on 16 vCPUs (Intel Xeon).", "r²SCAN single point, 3 runs (spin-polarised, light settings): from 59 s to 71 s (both of those: 24 atoms, 16 k-points) on 4 vCPUs (Intel Xeon), summing to 3.4 min.", "r²SCAN single point (48 atoms, 18 k-points, spin-polarised, light settings): 29 s on 16 vCPUs (Intel Xeon).", "r²SCAN single point with band energies, 2 runs (24 atoms, 120 k-points, spin-polarised): 30 s (bands at 15 k-points) and 35 s (bands at 43 k-points) on 16 vCPUs (Intel Xeon).", "Together these used 1.8 vCPU-hours."]}}